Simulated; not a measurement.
{"formula": "KBO2", "space_group": "R-3c", "property": "relaxed structure and ground state", "method": {"name": "SCAN", "program": "VASP 6.6.1", "in_general": "The crystal is relaxed with density functional theory in VASP, a plane-wave PAW code, using SCAN, a meta-GGA functional, with spin. DFT starts from a learned potential's guess (PET-MAD or PET-OMat) where that lies near the starting structure, and from the starting structure too where the guess goes far. A few collinear magnetic orders are tried wherever a moment survives, and the relaxation keeps the starting symmetry unless such an order lowers it. All this is at 0 K, for perfectly ordered crystals, without zero-point energy, spin–orbit coupling, a Hubbard U or long-range dispersion forces. VASP gives the energies, forces and stresses, and our own optimiser moves the atoms and the cell, with the stress corrected for the finite cutoff."}, "values": {"volume_Å3_per_atom": 13.95, "density_g_per_cm3": 2.44, "formation_energy_eV_per_atom": -2.498, "band_gap_eV": 4.78, "least_direct_gap_eV": 4.78, "magnetic_order": "none"}, "structure": {"cell": {"a": 12.722, "c": 7.167}, "sites": [["K", "18e", 0.4391, 0, 0.25], ["B", "18e", 0.1133, 0, 0.25], ["O", "18e", 0.2163, 0, 0.25], ["O", "18e", 0.8916, 0, 0.25]], "relaxed_in": "SCAN", "starting_structure": "a measured one from the Crystallography Open Database", "before_relaxation": {"space_group": "R-3c", "cell": {"a": 12.76, "c": 7.34}, "sites": [["K", "18e", 0.4387, 0, 0.25], ["B", "18e", 0.1111, 0, 0.25], ["O", "18e", 0.2157, 0, 0.25], ["O", "18e", 0.8916, 0, 0.25]]}}, "measured": ["Measured at an unlisted temperature: a = 12.760 Å and c = 7.340 Å (Schneider and Carpenter, Acta Crystallographica B 26, 1189, 1970; COD 2106433). The relaxed volume is 2.9% smaller. In the measured cell, the relaxed fractional coordinates put every atom within 0.03 Å of its measured place."], "notes_on_the_results": {"notes": ["Relaxed KBO₂: space group R-3c, 24 atoms in the primitive cell, 13.95 Å³ per atom, 2.44 g/cm³", "Neighbours: K has 7 O (2 at 2.75, 4 at 2.78 and 1 at 2.83 Å). B has 3 O (1 at 1.31 and 2 at 1.41 Å). O1 has 1 B at 1.31 Å and 5 K (4 at 2.78 and 1 at 2.83 Å). O2 has 2 B at 1.41 Å (124° apart) and 2 K at 2.75 Å. The shortest K–B distance is 3.09 Å and K–K 3.34 Å.", "Formation energy: −2.498 eV per atom, from bcc K (space group Im-3m), α-rhombohedral B (space group R-3m) and O₂ molecules.", "Magnetism: no moments survive from a start with parallel spins.", "Band gap (SCAN): 4.78 eV, direct, at Γ."]}, "run_times": {"this_calculation": ["VASP, SCAN single point, 2 runs (24 atoms): 5.9 min (3×3×3 k-mesh, spin-polarised, light settings) and 6.8 min (80 k-points) on 4 vCPUs (AMD EPYC).", "The learned potential PET-OMat, finite-difference Hessian to precondition DFT's relaxation (24 atoms): 9 s on 4 vCPUs (Intel Xeon).", "VASP, SCAN relaxation (24 atoms, 3×3×3 k-mesh, 3 steps): 3.2 min on 16 vCPUs (AMD EPYC).", "VASP, SCAN single point with band energies (24 atoms, 28 k-points, bands at 47 k-points): 7.1 min on 16 vCPUs (AMD EPYC).", "Together these used 3.6 vCPU-hours."]}}